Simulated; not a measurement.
{"formula": "TaNbSe", "space_group": "P4/nmm", "property": "electric field gradients and quadrupole couplings", "method": {"name": "r²SCAN+rVV10", "program": "dft", "known_error": "In our tests on 74 crystals, 83 quadrupole couplings of various elements lay typically 10% from the measured ones, and within 25% four times in five, though small ones can be far off."}, "notes": ["The gradients are for atoms at rest. Vzz is the tensor's principal value of largest size. A coupling is the size of eQVzz/h, for the isotope's tabulated quadrupole moment Q (Stone, IAEA, INDC(NDS)-0833, 2021).", "Spin–orbit coupling is left out, which can move the gradients at and beside Ta. In our tests it moved some heavy elements' by next to nothing, and Bi's in Bi₂Se₃ by over half."], "caution": "Some of these results are doubtful; see the notes after them.", "values": {"sites": {"Ta": {"Vzz_1e21_V_per_m2": 15.2, "asymmetry": 0.0, "isotope": "181Ta", "quadrupole_coupling_size_MHz": 1165, "highest_NQR_line_MHz": 250}, "Nb": {"Vzz_1e21_V_per_m2": 0.61, "asymmetry": 0.0, "Vzz_axis": "along c", "isotope": "93Nb", "quadrupole_coupling_size_MHz": 4.75, "highest_NQR_line_MHz": 0.792}, "Se": {"Vzz_1e21_V_per_m2": 5.41, "asymmetry": 0.0}}}, "structure": {"origin_choice": 2, "cell": {"a": 3.377, "c": 9.897}, "sites": [["Ta", "2c", 0.25, 0.25, 0.0775], ["Nb", "2c", 0.25, 0.25, 0.7547], ["Se", "2c", 0.25, 0.25, 0.3629]], "relaxed_in": "r²SCAN+rVV10", "starting_structure": "a calculated one from the Open Quantum Materials Database"}, "ground_state": {"method": "r²SCAN+rVV10", "program": "dft", "energy_above_hull_meV_per_atom": 0, "magnetic_order": "none"}, "notes_on_the_results": {"notes": ["By Löwdin's projections, Nb's d orbitals hold 4.33 electrons, and dxy + dx²−y² − (dxz + dyz)/2 − dz² is −0.15, with z along the axis of Vzz. These counts move charge from anions to cations, so they compare only between sites with like neighbours, and to about 0.03 electron. A positive imbalance makes Vzz more positive, but uneven p orbitals, which aren't counted, often outweigh it.", "At Ta and Se, a coarser mesh of k-points may change the gradient by up to a quarter, or by 0.04 × 10²¹ V/m² where it is small."]}, "run_times": {"this_property": ["r²SCAN+rVV10 single point with electric field gradients (6 atoms, 3,468 k-points): 11 s on 16 vCPUs (AMD EPYC).", "r²SCAN+rVV10 single point with electric field gradients (6 atoms, 1,600 k-points): 25 s on 4 vCPUs (AMD EPYC).", "r²SCAN+rVV10 single point (6 atoms, 768 k-points): 21 s on 4 vCPUs (AMD EPYC).", "Together these used 6.0 vCPU-minutes."]}}